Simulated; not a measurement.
{"formula": "Pd2PtGa", "space_group": "P4/mmm", "property": "relaxed structure and formation energy", "method": {"name": "r²SCAN", "program": "dft", "known_error": "On alloys and other crystals with few anions or none in our tests, it missed measured formation enthalpies by 0.05 eV per atom and volumes by 1.5% on average. Its competing phases and elements may have used any of our builds. Put on one zero, their energies agreed within 0.13 meV per atom in nine of ten, but about one magnetic run in fifty ended in another state."}, "notes": ["A learned potential took the relaxation's first steps, and DFT finished it. No distortion of lower symmetry was looked for, except any that an order of spins or orbitals brings, so the crystal may be unstable against one.", "The values with spin–orbit coupling rest on a further run, with no atom moved. All the others leave it out.", "The hull is built from a list of measured and predicted phases of these elements, in the same method. Most of those were relaxed by a learned potential and then loosely by DFT, which in a few left the potential's cell as it was.", "In our tests the cohesive energies of 22 transition metals missed by 0.4 eV per atom on average, and a compound carries its elements' errors in proportion.", "The states at the Fermi level are averaged over about 0.1 eV.", "The formation energy is relative to fcc Pd (ferromagnetic in r²SCAN, unlike the real metal; the moments lower that metal by about 10 meV per Pd atom), fcc Pt and α-Ga."], "structure": {"cell": {"a": 3.876, "c": 3.924}, "sites": [["Pd", "2e", 0, 0.5, 0.5], ["Pt", "1a", 0, 0, 0], ["Ga", "1c", 0.5, 0.5, 0]], "relaxed_in": "r²SCAN", "before_relaxation": {"source": "a calculated one from the Alexandria database", "space_group": "P4/mmm", "cell": {"a": 3.912, "c": 3.963}, "sites": [["Pd", "2e", 0, 0.5, 0.5], ["Pt", "1a", 0, 0, 0], ["Ga", "1c", 0.5, 0.5, 0]]}}, "values": {"formation_energy_eV_per_atom": -0.451, "energy_above_hull_meV_per_atom": 47, "cohesive_energy_eV_per_atom": 4.63, "band_gap_eV": 0.0, "states_at_fermi_level_per_eV_per_atom": 0.9, "unenhanced_sommerfeld_coefficient_mJ_per_K2_per_mol_of_atoms": 2.12, "density_g_per_cm3": 13.45, "volume_Å3_per_atom": 14.74, "magnetic_order": "none", "formation_energy_with_spin_orbit_eV_per_atom": -0.443, "band_gap_with_spin_orbit_eV": 0.0, "states_at_fermi_level_with_spin_orbit_per_eV_per_atom": 0.8, "dimensions_of_bonding": 3, "is_polar": false, "nearest_neighbours_Å": {"Pd–Pd": 2.74, "Pt–Ga": 2.74}, "neighbours": {"Pd": "4 Pd at 2.74 Å, 4 Pt at 2.76 Å and 4 Ga at 2.76 Å [cuboctahedron]", "Pt": "4 Ga at 2.74 Å and 8 Pd at 2.76 Å [cuboctahedron]", "Ga": "4 Pt at 2.74 Å and 8 Pd at 2.76 Å [cuboctahedron]"}, "shortest_distances_of_other_pairs_Å": {"Pt–Pt": 3.88, "Ga–Ga": 3.88}, "lowest_mixture_of_other_formulas": [{"formula": "Pd13Ga5", "space_group": "C2/m", "share_of_atoms": 0.654, "formation_energy_eV_per_atom": -0.558, "structure_is_from": "the Materials Project"}, {"formula": "Pt3Ga", "space_group": "P4/mbm", "share_of_atoms": 0.273, "formation_energy_eV_per_atom": -0.48, "structure_is_from": "the Materials Project"}, {"formula": "Pd3Pt5", "space_group": "R-3m", "share_of_atoms": 0.073, "formation_energy_eV_per_atom": -0.036, "structure_is_from": "Alexandria"}], "energy_above_that_mixture_meV_per_atom": 47}, "notes_on_the_results": {"notes": ["Another structure of this formula, one from Alexandria in space group Fmmm, lies 39 meV per atom below the crystal. That structure has a formation energy of −0.490 eV per atom and 14.8 Å³ per atom, and is listed with 8 atoms in its primitive cell. On its own mesh of k-points, that structure's gap is zero in r²SCAN.", "The relaxed crystal is itself among the listed phases, one built by analogy with a form of Ni₂PtGa.", "No lower state came from starting with parallel or opposed spins."]}, "run_times": {"relaxation_and_ground_state": ["The learned potential PET-MAD, first guess at the structure, which DFT may not use (4 atoms): 10 s on 4 vCPUs (AMD EPYC).", "r²SCAN single point, 16 runs: from 3 s (4 atoms, 588 k-points, light settings) to 31 s (8 atoms, 384 k-points, spin-polarised, light settings) on 4 vCPUs, summing to 3.0 min.", "r²SCAN relaxation (4 atoms, 600 k-points, 7 steps): 6 s on 4 vCPUs (AMD EPYC).", "r²SCAN relaxation (4 atoms, 3,456 k-points, 7 steps): 12 s on 16 vCPUs (Intel Xeon).", "r²SCAN single point with band energies (4 atoms, 686 k-points, bands at 333 k-points): 7 s on 4 vCPUs (AMD EPYC).", "r²SCAN single point with density of states (4 atoms, 2,662 k-points): 11 s on 4 vCPUs (AMD EPYC).", "r²SCAN+SOC single point with density of states (4 atoms, 2,662 k-points): 18 s on 16 vCPUs (Intel Xeon).", "Together these used 22 vCPU-minutes."]}}